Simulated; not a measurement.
{"formula": "VCoCuAl", "space_group": "F-43m", "property": "band gap", "method": {"name": "HSE06, without phonons or spin–orbit coupling", "program": "dft", "known_error": "In our tests on 44 magnetic insulators of 3d metals, HSE06 missed the measured gap, mostly an edge of absorption, by 0.7 eV on average, and was usually too wide."}, "notes": ["Whether the gap is direct is judged in the zone of the magnetic cell, which is twice as large as the crystal's primitive cell and folds its bands.", "HSE06 can open a false gap in a magnetic chalcogenide, pnictide or intermetallic compound of V, Cr, Fe, Co or Ni that is really a metal, or make a real gap far too wide: in one of our tests three times the measured one.", "The remaining notes are on the crystal's structure and ground state.", "r²SCAN puts the magnetic metals Cr, Fe and Co too low in energy beside many of their compounds, so one that has been made can seem unstable, most of all where that element is among its competing phases.", "r²SCAN can give a metal moments that are too large, or that the real one lacks, and can choose the wrong order."], "caution": "Some of these results are doubtful; see the notes after them.", "structure": {"cell": {"a": 5.789}, "sites": [["V", "4a", 0, 0, 0], ["Co", "4c", 0.25, 0.25, 0.25], ["Cu", "4d", 0.75, 0.75, 0.75], ["Al", "4b", 0.5, 0.5, 0.5]], "relaxed_in": "r²SCAN", "starting_structure": "a calculated one from the Alexandria database"}, "values": {"band_gap_eV": 0.1, "gap_type": "indirect", "least_direct_gap_eV": 0.17}, "ground_state": {"method": "r²SCAN", "program": "dft", "energy_above_hull_meV_per_atom": 115, "band_gap_eV": 0.0, "magnetic_order": "antiferromagnetic"}, "notes_on_the_results": {"notes": ["The moments change markedly in HSE06: one on V is 1.64 μB, against 0.16 μB in r²SCAN.", "The remaining notes are on the crystal's structure and ground state.", "In its magnetic order, a distortion strains the crystal by up to 0.3% and shifts atoms by up to 0.01 Å, which is averaged out in the structure that is given."]}, "run_times": {"this_property": ["HSE06 single point with band energies, 3 runs (8 atoms, 196 k-points, spin-polarised): from 12 min (bands at 8 k-points) to 18 min (bands at 7 k-points) on 16 vCPUs, summing to 44 min.", "HSE06 single point (8 atoms, 196 k-points, spin-polarised): 9.8 min on 16 vCPUs (AMD EPYC).", "Together these used 14 vCPU-hours."]}}